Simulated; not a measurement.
{"formula": "LaMg3Si2", "space_group": "C2/m", "property": "plasma frequency and Fermi velocity", "method": {"name": "r²SCAN", "program": "The DFT code and BoltzTraP2 26.3.1", "known_error": "In our tests on 28 metals, its plasma frequencies missed the measured ones by 13% in the median and were mostly too high, most of all in the magnets Fe and FeSn, at 1.7 and 2.6 times the measured."}, "notes": ["BoltzTraP2 interpolated the bands from 1130 irreducible k-points. The sums over the Fermi surface are at 300 K, without spin–orbit coupling. The plasma frequency is Drude's, unscreened. All electrons are taken to have one mean free path λ, which isn't calculated. Correlations that make electrons heavier are left out."], "structure": {"cell": {"a": 17.764, "b": 4.291, "c": 10.671, "beta": 104.08}, "sites": [["La", "2a", 0, 0, 0], ["La", "4i", 0.1525, 0, 0.701], ["Mg", "2d", 0, 0.5, 0.5], ["Mg", "4i", 0.0418, 0, 0.3462], ["Mg", "4i", 0.213, 0, 0.3982], ["Mg", "4i", 0.3231, 0, 0.0231], ["Mg", "4i", 0.3778, 0, 0.7837], ["Si", "4i", 0.1992, 0, 0.1412], ["Si", "4i", 0.357, 0, 0.5253], ["Si", "4i", 0.4614, 0, 0.2045]], "relaxed_in": "r²SCAN", "starting_structure": "a calculated one from the Alexandria database"}, "values": {"plasma_frequency_eV": 2.09, "rms_fermi_velocity_1e5_m_per_s": 3.8, "resistivity_times_mean_free_path_1e-16_ohm_m2": 45.5, "lowest_plasma_frequency_eV": 1.34, "highest_plasma_frequency_eV": 2.43, "resistivity_times_mean_free_path_along_best_axis_1e-16_ohm_m2": 35.2, "resistivity_times_mean_free_path_along_worst_axis_1e-16_ohm_m2": 101}, "ground_state": {"method": "r²SCAN", "program": "dft", "energy_above_hull_meV_per_atom": 47, "magnetic_order": "none"}, "notes_on_the_results": {"notes": ["The plasma frequency is 2.43 eV along b, 2.32 at 11° from a and 1.34 at 11° from the normal to the ab plane, with a root mean square of 2.09. On their own k-mesh, these sums have 0.25 states per eV and atom at the Fermi level.", "The resistivity times λ is 35.2 × 10⁻¹⁶ Ω m² along b, 36.3 at 8° from a and 101 at 8° from the normal to the ab plane, with a harmonic mean of 45.5."]}, "run_times": {"this_property": ["r²SCAN single point with band energies, 7 runs (18 atoms, 120 k-points): from 13 s (bands at 148 k-points) to 64 s (bands at 1,130 k-points) on 16 vCPUs (AMD EPYC), summing to 3.8 min.", "BoltzTraP2, band interpolation and Boltzmann transport, 4 runs (18 atoms, 5 bands): from 3 s (69 irreducible k-points) to 6 s (1,130 irreducible k-points) on 4 vCPUs (AMD EPYC), summing to 16 s.", "Together these used 61 vCPU-minutes."]}}